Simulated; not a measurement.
{"formula": "Sr3NiInO6", "space_group": "P2_1/c", "property": "effective masses", "method": {"name": "r²SCAN+U without spin–orbit coupling or phonons, as the bare bands' conductivity masses, averaged over each edge's carriers at 300 K", "program": "The DFT code and BoltzTraP2 26.3.1"}, "notes": ["A carrier's mass is the harmonic mean over directions.", "The distance to the next band is the least at one k-point, among the states within 0.1 eV of the edge.", "A density-of-states mass is that of one band with both spins which would hold as many carriers.", "Spin–orbit coupling on its heavy atoms can change the masses markedly.", "The moments are held in their order, which a real crystal may have lost at 300 K. Another order, even of nearly the same energy, can halve or double a heavy mass.", "Values are capped at 50 mₑ. A heavier mass is only rough, and the interpolation's noise can make it far too light.", "These masses can depend strongly on the U, and with the same U two codes differed by a quarter in one of our tests. Real carriers in such a crystal may hop as small polarons, which are left out.", "Coordinates of k are in the reciprocal axes of the conventional cell.", "The remaining notes are on the crystal's structure and ground state.", "In our tests on oxides, the gap in r²SCAN with a U missed measured ones by 0.5 eV on average, and was about as often too wide as too narrow.", "r²SCAN+U can choose the wrong magnetic order, or give one to a crystal that really has none."], "caution": "Some of these results are doubtful; see the notes after them.", "values": {"electron_mass_mₑ": 6.1, "electron_masses_by_direction_mₑ": {"along c": 2.5, "along b": 14, "normal to the bc plane": "over 50"}, "electron_density_of_states_mass_mₑ": 4.1, "effective_density_of_conduction_states_at_300_K_per_cm3": 2.1e+20, "conduction_bottom_at": "Γ", "distance_to_the_next_conduction_band_of_its_spin_eV": 0.0, "distance_to_the_conduction_bottom_of_the_other_spin_eV": 1.56, "hole_mass_mₑ": 5.8, "hole_masses_by_direction_mₑ": {"along b": 4.6, "at 3° from the normal to the bc plane": 5.5, "at 3° from c": 8.3}, "hole_density_of_states_mass_mₑ": 5.0, "effective_density_of_valence_states_at_300_K_per_cm3": 2.8e+20, "valence_top_at": "near k = (0.05, 0, −0.45)", "distance_to_the_next_valence_band_of_its_spin_eV": 0.0, "distance_to_the_valence_top_of_the_other_spin_eV": 0.69}, "structure": {"cell": {"a": 9.358, "b": 9.65, "c": 6.618, "beta": 93.52}, "sites": [["Sr", "4e", 0.0578, 0.1857, 0.6157], ["Sr", "4e", 0.2555, 0.6291, 0.2596], ["Sr", "4e", 0.4266, 0.1859, 0.8765], ["Ni", "2a", 0, 0, 0], ["Ni", "2d", 0.5, 0, 0.5], ["In", "4e", 0.2482, 0.5022, 0.755], ["O", "4e", 0.0184, 0.0624, 0.2761], ["O", "4e", 0.1341, 0.6698, 0.6018], ["O", "4e", 0.1796, 0.0965, 0.963], ["O", "4e", 0.2999, 0.0996, 0.5401], ["O", "4e", 0.3902, 0.6596, 0.9198], ["O", "4e", 0.4719, 0.0625, 0.2157]], "relaxed_in": "r²SCAN+U (U = 2.4 eV on Ni)", "starting_structure": "a calculated one from the Alexandria database"}, "ground_state": {"method": "r²SCAN+U", "program": "dft", "energy_above_hull_meV_per_atom": 0, "magnetic_order": "ferromagnetic", "kind_of_order_is_decided_in_this_method": false}, "notes_on_the_results": {"notes": ["Electrons, whose edge lies at Γ: 2.48 mₑ along c, 14.5 along b and 66 normal to the bc plane, with a harmonic mean of 6.15. Their density-of-states mass, that of one band with both spins which would hold as many carriers as all their valleys do, is 4.08 mₑ. At the edge's own wavevector, the next band of its spin lies 0.05 eV higher. Among the states within 0.1 eV of the edge, that vertical distance falls to zero. The other spin's edge lies about 1.56 eV higher.", "The gap of these bands, 0.90 eV, is well under HSE06's, 2.35, but HSE06 can overstate the gaps of such compounds, so either may be the nearer.", "The remaining notes are on the crystal's structure and ground state.", "The magnetic order is undecided, since the lowest states are too close to rank with confidence.", "The gap depends on the order: in r²SCAN+U and on the same k-points, another state, with opposed spins and no net moment, has a gap that is 0.07 eV wider."], "on_the_method": {"known_error": "We have no test on magnets or on bands as narrow as its electrons' and holes', whose masses depend strongly on the functional and the U, and whose real carriers often hop as small polarons."}}, "run_times": {"this_property": ["r²SCAN+U single point with band energies, 8 runs (44 atoms, 64 k-points, spin-polarised): from 75 s (bands at 1 k-point) to 8.4 min (bands at 223 k-points) on 16 vCPUs (Intel Xeon), summing to 38 min.", "BoltzTraP2, band interpolation and Boltzmann transport (44 atoms, 8 bands, 346 irreducible k-points): 4 s on 4 vCPUs (Intel Xeon).", "Together these used 10 vCPU-hours."]}}